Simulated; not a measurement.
{"fragment": "SiBr3Cl", "formula": "SiBr3Cl", "face": "TaSi₂(10-12)", "about": "Part of a network of reactions for the thermal atomic layer deposition of TaSi2 on itself. The slab was cut from the crystal at rev-vdW-DF2's lattice (a = 4.800, c = 6.586 Å), and is 7.6 Å thick, with its lowest 52% of atoms held and Si outermost. In rev-vdW-DF2 it had the lowest surface energy of 24 endings of 6 low-index faces that aren't polar, each in its smallest cell, at chemical potentials midway between those of the film's equilibria with its two neighbouring solids. In rev-vdW-DF2's tests of this slab with Cl, CO and an adatom, a finer k-mesh than the energies' moved an energy of adsorption by up to 0.009 eV (0.6%), a wider cell (where the site was the same) by 0.01 eV (0.7%), and more held layers by 0.06 eV (3.8%), where the percentages are of those energies' mean size.", "method": "Plane-wave PAW DFT. rev-vdW-DF2 made the structures and vibrations, from starts that learned potentials proposed, and r²SCAN+rVV10, optB88-vdW and RPBE are single points on those structures. optB88-vdW is close kin to rev-vdW-DF2, so their agreement shows little, and RPBE has no dispersion, so it binds large fragments too weakly. A star marks what is adsorbed. Each fragment is alone in its cell on a clean face, where a film that grows is crowded and rough. Energies are electronic, with no zero-point energy unless they say so. The slab is Ta27Si60, with its lowest 45 atoms held, in a cell of 1.53 nm² by 27.5 Å, with a dipole correction. Its k-mesh is 2×2 shifted for structures and 3×3 shifted for energies, which are extrapolated from a Gaussian smearing of 0.2 eV. Each energy had a search for lower electronic states. rev-vdW-DF2's also tested for a magnet, and the other methods have spin only where it found one. Free molecules and solids were relaxed in rev-vdW-DF2 too, in cells and meshes of their own, and each method has one cutoff for them and the slab. Atoms count as bonded within 1.22 times the sum of their covalent radii plus 0.1 Å, and hollows of different stacking aren't told apart. Wavenumbers are with the slab held still, so by the reduced mass the stretch of a bond to one of its atoms is too low, by up to about half where that atom is much the lighter.", "search": "The learned potential PET-MAD relaxed 112 starts, which were made by bringing the free molecule down onto the face, so a form that lies behind a barrier isn't among them. It then tried 96 changes to the lowest. Another learned potential relaxed 144 more starts. DFT relaxed 5 of the proposed structures.", "known_errors": ["Against 9 binding energies of H, O and small molecules on Ru, Rh and Ir, derived from measurements, the mean absolute error was 0.33 eV (29% of the mean size) in rev-vdW-DF2, 0.49 (43%) in r²SCAN+rVV10, 0.33 (29%) in optB88-vdW and 0.29 (25%) in RPBE. In rev-vdW-DF2, all of them were too strong. RPBE's error is mostly that of NH₃ and two alkanes, which it binds too weakly or not at all. In rev-vdW-DF2, 7 differences between them of over 0.2 eV (0.61 on average) were 25% off, and 100% had the right sign. So rev-vdW-DF2 missed our pass mark (0.2 eV and 25%, with differences under 50% off and 85% right in sign). Trends between faces are barely tested. No measured case had a halogen, a precursor or a large ligand, or was on Mo or a compound.", "A random 75 early fragments were searched again, about three times as hard and from another seed. In rev-vdW-DF2 that found a state over 0.1 eV lower (3% of a mean formation energy) in 6 of them, by at most 0.8 eV. The larger ones among them had had about 50 to 65 starts on PET-MAD, where later ones have 112."], "adsorption_energy_eV": {"reaction": "SiBr3Cl(g) → SiBr3Cl*", "rev-vdW-DF2": -0.51, "r²SCAN+rVV10": -0.52, "optB88-vdW": -0.63, "RPBE": 0.27, "range": "0.90 eV, 187% of their mean size (0.12 eV without RPBE)", "signs": "differ, but only by RPBE's"}, "formation_energy_eV": {"reaction": "HCl(g) + SiH4(g) + 3 HBr(g) → SiBr3Cl* + 4 H2(g)", "rev-vdW-DF2": -3.54, "r²SCAN+rVV10": -3.69, "optB88-vdW": -3.75, "RPBE": -2.39, "range": "1.36 eV, 41% of their mean size (0.21 eV without RPBE)", "signs": "agree"}, "desorption": {"about": "Whole, by detailed balance with an ideal gas, assuming that every collision sticks with no barrier, on 15 sites a nm². It may react sooner. The adsorbate's atoms vibrate harmonically on a rigid slab, with imaginary modes and those under 50 cm⁻¹ raised to that, which understates the entropy of what is loosely bound.", "°C": [200, 300, 400], "rev-vdW-DF2_zero_point_change_on_adsorbing_eV": 0.02, "free_energy_of_adsorption_at_10_Pa_eV": {"rev-vdW-DF2": [0.8, 1.06, 1.32], "r²SCAN+rVV10": [0.79, 1.05, 1.3], "optB88-vdW": [0.68, 0.94, 1.19]}, "log10_rate_constant_per_s": {"rev-vdW-DF2": [12.2, 12.9, 13.4], "r²SCAN+rVV10": [12.1, 12.9, 13.4], "optB88-vdW": [10.9, 11.9, 12.5], "range": [1.3, 1.0, 0.9]}, "unbound_at_this_structure_or_too_weakly_bound_for_a_rate_in": ["RPBE"]}, "in_rev-vdW-DF2": {"bonded": "no bond to the slab", "bonds_to_the_slab_Å": "none, and the nearest contact is 3.63 Å", "own_bonds_Å": {"Cl1–Si2": 2.04, "Si2–Br3": 2.21, "Si2–Br4": 2.22, "Si2–Br5": 2.21}, "bader_charge_e": -0.03, "bader_charges_e": {"Cl1": -0.71, "Si2": 2.58, "Br3": -0.64, "Br4": -0.63, "Br5": -0.64}, "work_function_eV": {"clean": 4.94, "with_it": 4.86}, "largest_move_of_a_slab_atom_Å": 0.03, "wavenumbers_cm-1": "7 10 14 24 26 28 91 92 144 147 148 265 458 464 563", "poses_and_their_eV_above_it_on_the_structures_mesh": [["no bond to the slab", 0.0], ["no bond to the slab", 0.02]], "structure_Å": "Cl1 0.00 0.00 5.71; Si2 -0.07 0.16 3.68; Br3 -0.03 -1.85 2.76; Br4 1.68 1.32 2.98; Br5 -1.93 1.21 3.09"}, "run_times": ["a search for a fragment's poses with the learned potential PET-MAD (92 atoms): 614 s on 16 vCPUs (AMD EPYC).", "relaxations with a learned potential, and not DFT (92 atoms): 6 s on one shared H100.", "rev-vdW-DF2 relaxation of a slab, 6 runs (87 to 92 atoms): 36 to 496 s each on 16 vCPUs (AMD EPYC).", "rev-vdW-DF2 single point on a slab, with a search for lower electronic states, 3 runs (87 to 92 atoms): 43 to 578 s each on 16 vCPUs (AMD EPYC).", "r²SCAN+rVV10 single point on a slab, with a search for lower electronic states, 2 runs (87 to 92 atoms): 279 to 309 s each on 16 vCPUs (AMD EPYC).", "optB88-vdW single point on a slab, with a search for lower electronic states, 2 runs (87 to 92 atoms): 74 to 106 s each on 16 vCPUs (AMD EPYC, Intel Xeon).", "RPBE single point on a slab, with a search for lower electronic states, 2 runs (87 to 92 atoms): 67 to 74 s each on 16 vCPUs (AMD EPYC).", "rev-vdW-DF2 force constants of an adsorbate by finite differences in the DFT code (92 atoms): 881 s on 16 vCPUs (AMD EPYC)."]}